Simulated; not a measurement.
{"material": "amorphous Ni₆₁Pt₂₂B₁₇", "nominal_atomic_percent": {"B": 17.0, "Ni": 61.0, "Pt": 22.0}, "how_its_cells_were_made": "The learned potential PET-MAD-S 1.6 cooled 6 melts of about 100 atoms (starting temperature 3500 to 3900 K) at 97 to 110 K/ps, with its pressure corrected to DFT's, to 45% of their starting temperature, and then to 300 K in a few ps. VASP, in r²SCAN at one k-point, without spin, then relaxed each glass's atoms and volume at 0 K. So fast a quench leaves more disorder than a real glass has, and the composition may really crystallise or unmix.", "cell": "Number 2 of 6. One cell's values scatter about the glass's.", "atoms_in_the_cell": {"B": 16, "Ni": 60, "Pt": 22}, "structure": {"method": "A learned potential's quench, relaxed in r²SCAN by VASP.", "cubic_cell_side_angstrom": 10.288, "positions_angstrom": {"B": [[1.27, 8.18, 4.01], [7.91, 6.43, 9.68], [5.54, 3.55, 5.93], [9.71, 5.23, 1.4], [7.73, 1.3, 9.46], [1.5, 2.62, 2.41], [3.03, 2.82, 4.53], [6.29, 8.46, 8.29], [1.55, 9.56, 7.77], [1.95, 7.46, 0.86], [10.19, 5.0, 8.49], [8.19, 7.63, 3.21], [8.6, 3.55, 4.21], [4.56, 10.03, 5.58], [4.44, 0.29, 0.85], [0.8, 10.22, 1.0]], "Ni": [[3.0, 5.4, 9.01], [9.47, 7.07, 8.74], [5.43, 8.23, 6.47], [4.72, 7.18, 8.5], [9.13, 0.9, 2.81], [8.21, 4.75, 8.56], [1.96, 6.43, 4.73], [3.47, 5.52, 2.97], [9.76, 3.96, 10.21], [5.12, 1.68, 6.68], [6.53, 2.93, 10.06], [3.01, 8.01, 2.92], [4.96, 9.14, 9.69], [9.87, 3.47, 2.47], [7.06, 6.73, 7.86], [4.01, 0.34, 2.94], [1.67, 4.08, 3.8], [4.1, 3.71, 7.54], [0.37, 8.49, 0.2], [1.51, 0.47, 9.41], [0.72, 6.02, 10.11], [9.75, 3.48, 7.14], [5.36, 8.91, 4.11], [8.72, 0.68, 6.4], [3.89, 3.52, 10.12], [6.65, 0.08, 8.17], [3.04, 8.64, 5.16], [0.46, 1.89, 0.81], [6.63, 0.35, 0.48], [2.72, 9.36, 0.88], [3.52, 3.1, 2.67], [10.01, 8.88, 2.54], [8.37, 2.21, 0.9], [7.32, 2.2, 5.03], [7.25, 3.1, 2.74], [2.91, 1.68, 7.72], [9.77, 7.33, 4.51], [9.55, 1.82, 8.94], [7.97, 8.69, 6.92], [5.4, 5.53, 6.6], [6.29, 7.13, 0.21], [6.5, 0.02, 5.68], [7.81, 8.64, 9.58], [9.23, 6.3, 6.63], [8.87, 7.09, 1.06], [7.61, 8.96, 1.87], [5.82, 4.65, 4.14], [2.87, 1.57, 0.87], [4.52, 6.74, 4.66], [5.23, 2.01, 1.57], [4.99, 2.32, 4.35], [7.73, 4.9, 0.7], [3.33, 6.74, 6.73], [3.66, 4.52, 5.28], [8.17, 9.33, 4.29], [5.14, 8.95, 1.72], [1.85, 3.1, 6.11], [10.1, 4.84, 4.97], [9.12, 0.03, 0.46], [0.76, 1.12, 7.02]], "Pt": [[0.95, 7.91, 6.62], [3.67, 9.65, 7.54], [0.88, 6.52, 2.41], [5.66, 5.01, 9.13], [5.38, 4.53, 1.58], [7.19, 7.07, 5.14], [1.89, 4.25, 1.15], [4.72, 1.36, 9.29], [9.77, 9.64, 8.3], [1.36, 5.27, 7.04], [1.51, 3.21, 8.92], [2.3, 7.85, 9.01], [2.81, 0.91, 5.27], [6.13, 6.87, 2.67], [1.5, 0.6, 2.85], [3.87, 6.74, 0.78], [10.09, 2.25, 4.82], [0.27, 9.86, 4.95], [8.42, 5.44, 3.14], [7.37, 2.45, 7.69], [7.64, 4.5, 5.96], [6.6, 0.65, 3.12]]}}, "density": {"method": "The volume that VASP's r²SCAN gave after the learned potential's quench.", "known_error": "Against 31 measured amorphous metals it was 3% high on average, and its root-mean-square error in a change was 9%.", "g_per_cm3": 12.2}, "resistivity": {"method": "Calculated by the Kubo–Greenwood formula, in r²SCAN without spin, by our plane-wave PAW DFT code, at 500 eV on a shifted 3×3×3 mesh. The formula's delta function is broadened to a half-width of 0.1 eV at 1/e of its height. The conductivity is averaged over the axes. The structure is VASP's relaxed one, with no thermal motion, so the temperature enters only by the Fermi function. Spin–orbit coupling, localisation beyond the cell, and a real sample's impurities, voids and surfaces are left out.", "known_error": "It narrowly missed our bar on 93 measured amorphous metals with under 40% of Mn, Fe and Co. It was about 10% low on average, and the root-mean-square error of the logarithm was 26% (32% among films), against 53% for one constant. By a split made afterwards, the 71 that are based on transition metals give 21% against 28%, with 83% of clearly different pairs in the right order, where our bar is 85%. All ten that measure over 300 µΩ cm came out at 0.4 to 0.7 of that. Only one of the 93 held nitrogen, and none was a boride or phosphide of an early transition metal.", "cautions": ["Some of these results are doubtful; see the notes after them."], "at_300_k_microohm_cm": 90.7, "at_other_broadenings_microohm_cm": {"0.05 eV": 92.2, "0.2 eV": 95.0, "0.4 eV": 106.0}, "notes_on_the_results": {"cautions": ["In this cell, the program found no broadening at which the conductivity is level at 300 K.", "Among the 16 checked alloys that were calculated at under 100 µΩ cm, one constant did nearly as well as this method (27% against 24%), and so good a conductor can need a larger cell."]}}, "density_of_states": {"method": "Our sums over the same levels, in r²SCAN without spin, by our plane-wave PAW DFT code, each broadened by exp(−x²/s²) with s = 0.15 eV, and counting both spins.", "known_error": "It wasn't checked against measurements. A measured Sommerfeld coefficient is larger than the bare one, by the electrons' coupling to vibrations and spins.", "at_the_fermi_level_per_ev_and_atom": 1.2}, "run_times": ["r²SCAN ground state and Kubo–Greenwood sums in our DFT code (98 atoms): 217 s on 16 vCPUs (AMD EPYC)."]}